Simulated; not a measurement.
{"formula": "VPt2", "space_group": "Immm", "property": "relaxed structure and ground state", "method": {"name": "vdW-DF-cx", "program": "VASP 6.6.1", "in_general": "The crystal is relaxed with density functional theory in VASP, a plane-wave PAW code, using vdW-DF-cx, a nonlocal van der Waals functional, with spin. DFT starts from a learned potential's guess (PET-MAD or PET-OMat) where that lies near the starting structure, and from the starting structure too where the guess goes far. A few collinear magnetic orders are tried wherever a moment survives, and the relaxation keeps the starting symmetry unless such an order lowers it. All this is at 0 K, for perfectly ordered crystals, without zero-point energy, spin–orbit coupling or a Hubbard U. VASP gives the energies, forces and stresses, and our own optimiser moves the atoms and the cell, with the stress corrected for the finite cutoff."}, "values": {"volume_Å3_per_atom": 14.26, "density_g_per_cm3": 17.12, "formation_energy_eV_per_atom": -0.572, "band_gap_eV": 0.0, "magnetic_order": "none"}, "structure": {"cell": {"a": 2.717, "b": 3.783, "c": 8.326}, "sites": [["V", "2a", 0, 0, 0], ["Pt", "4i", 0, 0, 0.3394]], "relaxed_in": "vdW-DF-cx", "starting_structure": "a measured one from the Crystallography Open Database", "before_relaxation": {"space_group": "Immm", "cell": {"a": 2.73, "b": 3.8, "c": 8.323}, "sites": [["V", "2a", 0, 0, 0], ["Pt", "4i", 0, 0, 0.341]]}}, "measured": ["Measured at an unlisted temperature: a = 2.730 Å, b = 3.800 Å and c = 8.323 Å (Giessen and Grant, Journal of the Less-Common Metals 8, 114, 1965; COD 1538092). The relaxed volume is 0.9% smaller. In the measured cell, the relaxed fractional coordinates put every atom within 0.02 Å of its measured place."], "notes_on_the_results": {"notes": ["Relaxed VPt₂: space group Immm, 3 atoms in the primitive cell, 14.26 Å³ per atom, 17.12 g/cm³", "Neighbours: V has 10 Pt (8 at 2.69 and 2 at 2.83 Å) and 2 V at 2.72 Å [cuboctahedron]. Pt has 7 Pt (1 at 2.67, 2 at 2.72 and 4 at 2.76 Å) and 5 V (4 at 2.69 and 1 at 2.83 Å) [cuboctahedron].", "Formation energy: −0.572 eV per atom, from bcc V (space group Im-3m) and fcc Pt (space group Fm-3m).", "Magnetism: no moments. No lower state came from starting with parallel or opposed spins.", "Band gap (vdW-DF-cx): none, so it is a metal. The density of states at the Fermi level, averaged over about 0.1 eV, is 0.68 per eV per atom."]}, "run_times": {"this_calculation": ["VASP, vdW-DF-cx single point, 15 runs (light settings): from 25 s (3 atoms, 540 k-points) to 2.4 min (6 atoms, 288 k-points, spin-polarised) on 16 vCPUs, summing to 17 min.", "The learned potential PET-OMat, finite-difference Hessian to precondition DFT's relaxation, 2 runs (3 atoms): 14 s each on 4 vCPUs (AMD EPYC).", "VASP, vdW-DF-cx relaxation, 2 runs (3 atoms): 1.9 min (480 k-points, 4 steps) and 3.6 min (2,560 k-points, 3 steps) on 16 vCPUs.", "VASP, vdW-DF-cx single point with band energies (3 atoms, 1,125 k-points, bands at 408 k-points): 90 s on 16 vCPUs (Intel Xeon).", "Together these used 6.5 vCPU-hours."]}}